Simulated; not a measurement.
{"formula": "SrAl2GeO6", "space_group": "C2/c", "property": "point defect", "of": {"defect": "Ge on Al's site"}, "method": {"name": "HSE06 supercell at one k-point, with the atoms held where r²SCAN left them after a search in PBEsol, and corrected for its size", "program": "VASP 6.6.1, with our DFT code for the band gap and the permittivities, and pydefect 0.10.1 for the correction"}, "notes": ["Charges from +1 to −1 were calculated, in a supercell of 80 atoms whose images lie 10.2 Å apart. There, at one mean-value k-point, away from Γ, VASP relaxed twelve defect structures with PBEsol, and then, with r²SCAN, the best at each charge that the defect held. A relaxation stops, often at its first step in the second functional, once it is predicted to gain under 4 meV more in the first or 8 meV in the second, and that gain is counted. One that runs out of steps may have up to 50 meV left. The size correction (after Kumagai and Oba) uses a static permittivity of 6.3 to 8.3 by axis.", "Only the nearest neighbours are listed, so longer bonds may be left out.", "The remaining notes are on the crystal's structure and ground state.", "The gap in r²SCAN is typically 20 to 30% too narrow, by our tests."], "caution": "Some of these results are doubtful; see the notes after them.", "structure": {"cell": {"a": 9.625, "b": 10.931, "c": 5.618, "beta": 110.07}, "sites": [["Sr", "4e", 0, 0.1542, 0.25], ["Al", "8f", 0.2362, 0.08, 0.8419], ["Ge", "4e", 0, 0.6947, 0.25], ["O", "8f", 0.0779, 0.3739, 0.0439], ["O", "8f", 0.1354, 0.2117, 0.698], ["O", "8f", 0.179, 0.0229, 0.0849]], "relaxed_in": "r²SCAN", "starting_structure": "a calculated one from the Alexandria database"}, "values": {"host_band_gap_eV": 5.61, "stable_charges": null, "transition_levels": [{"charges": "+1/-1", "above_valence_band_eV": null, "below_conduction_band_eV": null}]}, "ground_state": {"method": "r²SCAN", "program": "our DFT code", "energy_above_hull_meV_per_atom": 60, "magnetic_order": "none"}, "notes_on_the_results": {"notes": ["VASP then ran HSE06 on three of the defect's structures and on the perfect cell, with the atoms held. Those are the states that were stable in r²SCAN or might become so, and the hybrid hasn't tested any other charge. The valence-band top is the perfect cell's highest level, moved by r²SCAN's step from its k-point to the true top, and the gap of 5.6 eV is HSE06's by our DFT code.", "The study in r²SCAN has these doubts. At a charge of −1, but for the move of the conduction-band bottom to HSE06's, electrons are bound hardly more deeply than in the perfect crystal, if at all, and may lie on the host. So that charge isn't counted. Whether a charge more negative than +1 is stable isn't known, since that turns on an energy that this method can't give. The hybrid ran only on its structures, so a level beside a charge of −1 isn't settled here either.", "As the Fermi level rises through the gap, the defect's charge seems to go from +1 to −1. (+1/−1) isn't settled, and came out 4.48 eV above the valence-band top and 1.13 eV below the conduction-band bottom. It takes more than one electron at once (negative U), and there the charge 0 lies 0.36 eV higher.", "Counting from the valence-band top, the study from r²SCAN's energies, in the same gap, has (+1/−1) at 4.42 eV. Not all of that study's levels are settled.", "At a charge of +1, it has 4 O at 1.77 Å, where Al had 4 O at 1.76 Å. At a charge of −1, it has 3 O at 1.88 to 1.95 Å, where Al had 4 O at 1.76 Å (of which 1 O is now 3.54 Å away), and lies 1.3 Å off the site, and one O atom has moved 0.7 Å away from the defect's site.", "HSE06 often makes so wide a gap too narrow, by a few tenths of an eV or, in the widest, by over 2 eV, so levels may lie further from one edge or both than is given, and one just inside the true gap may be missed."], "on_the_method": {"known_error": "This sort of defect wasn't checked systematically, but donors' levels deeper than 0.1 eV were 0.3 eV from measured ones on average, and anion vacancies' 0.5 eV."}}, "run_times": {"this_property": ["Our DFT code, r²SCAN single point (20 atoms, 36 k-points): 25 s on 4 vCPUs (Intel Xeon).", "Our DFT code, HSE06 single point (20 atoms, 24 k-points): 62 s on 16 vCPUs (Intel Xeon).", "Our DFT code, r²SCAN single point with band energies (20 atoms, 75 k-points, bands at 4 k-points): 32 s on 4 vCPUs (Intel Xeon).", "Our DFT code, r²SCAN DFPT Γ-point phonons, permittivity and Born charges with their ground state (20 atoms, 36 k-points, further k-points of its own for the field's response): 82 s on 16 vCPUs (Intel Xeon).", "pydefect, finite-size charge corrections, 13 runs: 2 to 3 s each on 4 vCPUs (AMD EPYC), summing to 29 s.", "Its runs, timed or not, include those on the perfect crystal, and the semilocal search for the defect's structures."]}}